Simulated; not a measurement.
{"formula": "CsH2PO4", "space_group": "P2_1/c", "property": "relaxed structure and formation energy", "method": {"name": "r²SCAN", "program": "dft", "known_error": "On oxides and halides in our tests, it missed measured formation enthalpies by 0.07 eV per atom and volumes by 1% on average. Its competing phases and elements may have used any of our builds. Put on one zero, their energies agreed within 0.13 meV per atom in nine of ten, but about one magnetic run in fifty ended in another state."}, "notes": ["A learned potential took the relaxation's first steps, and DFT finished it. No distortion of lower symmetry was looked for, except any that an order of spins or orbitals brings, so the crystal may be unstable against one.", "The hull is built from a list of measured and predicted phases of these elements, in the same method. Most of those were relaxed by a learned potential and then loosely by DFT, which in a few left the potential's cell as it was.", "The formation energy leaves out zero-point energy, which matters with so much hydrogen.", "A label such as H1 counts that element's sites, in the structure's order.", "The formation energy is relative to bcc Cs, H₂ molecules, black P (measured enthalpies usually start from red P or else from white P, which lies higher) and O₂ molecules.", "The gap in r²SCAN is typically 20 to 30% too narrow, by our tests."], "values": {"formation_energy_eV_per_atom": -1.963, "energy_above_hull_meV_per_atom": 0, "cohesive_energy_eV_per_atom": 4.48, "band_gap_eV": 5.97, "gap_is_direct": false, "least_direct_gap_eV": 6.05, "density_g_per_cm3": 3.25, "volume_Å3_per_atom": 14.66, "magnetic_order": "none", "dimensions_of_bonding": 3, "is_polar": false, "nearest_neighbours_Å": {"H–O": 1.0, "P–O": 1.5, "Cs–O": 3.12}, "neighbours": {"Cs": "13 O at 3.12 to 3.91 Å", "H1": "1 O at 1.00 Å, facing 1 O at 1.55 Å (O–H···O 172°)", "H2": "1 O at 1.03 Å, facing 1 O at 1.49 Å (O–H···O 177°)", "P": "4 O (1 at 1.50, 1 at 1.52 and 2 at 1.58 Å)", "O1": "1 H at 1.00 Å, 1 P at 1.58 Å and 4 Cs at 3.27 to 3.91 Å", "O2": "1 H at 1.03 Å, 1 P at 1.58 Å and 3 Cs (1 at 3.12, 1 at 3.42 and 1 at 3.44 Å)", "O3": "1 H at 1.49 Å (bonded to another atom), 1 P at 1.52 Å and 3 Cs (1 at 3.15, 1 at 3.40 and 1 at 3.41 Å)", "O4": "1 P at 1.50 Å and 3 Cs (1 at 3.14, 1 at 3.31 and 1 at 3.37 Å)"}, "shortest_distances_of_other_pairs_Å": {"Cs–P": 3.87}, "lowest_mixture_of_other_formulas": [{"formula": "Cs3(HPO4)(H2PO4)", "space_group": "Cm", "share_of_atoms": 0.5, "formation_energy_eV_per_atom": -2.09, "structure_is_by_analogy": true}, {"formula": "Cs(H3PO4)(H2PO4)", "space_group": "P2_1/c", "share_of_atoms": 0.5, "formation_energy_eV_per_atom": -1.805, "structure_is_from": "the Materials Project"}], "energy_above_that_mixture_meV_per_atom": -16}, "measured": ["Measured on CsH2PO4 (P21/m): density 3.304 g/cm³ (298 K).", "Measured on CsH2PO4 (monoclinic, P21/m): density 3.2 g/cm³.", "Measured on CsH2PO4 (P21/m): formation enthalpy -374 kcal/mol, or -2.027 eV/atom (298 K).", "Measured on CsH2PO4 (P21/m): formation enthalpy -374 kcal/mol (298 K).", "Measured on CsPH2O4 (P21/m): volume 14.67 Å³/atom (diffraction)."], "structure": {"cell": {"a": 4.917, "b": 6.309, "c": 15.835, "beta": 107.21}, "sites": [["Cs", "4e", 0.2416, 0.2482, 0.3826], ["H", "4e", 0.1772, 0.7425, 0.4271], ["H", "4e", 0.4581, 0.0178, 0.7361], ["P", "4e", 0.2902, 0.236, 0.1311], ["O", "4e", 0.0002, 0.2458, 0.054], ["O", "4e", 0.2817, 0.0525, 0.6841], ["O", "4e", 0.2916, 0.0448, 0.1891], ["O", "4e", 0.4756, 0.7433, 0.412]], "relaxed_in": "r²SCAN", "before_relaxation": {"source": "a calculated one from the Materials Project", "space_group": "P2_1/c", "cell": {"a": 4.875, "b": 6.261, "c": 15.706, "beta": 106.62}, "sites": [["Cs", "4e", 0.2394, 0.2477, 0.3824], ["H", "4e", 0.1812, 0.7439, 0.4273], ["H", "4e", 0.4627, 0.015, 0.7375], ["P", "4e", 0.2913, 0.2377, 0.1309], ["O", "4e", 0.0019, 0.2473, 0.0547], ["O", "4e", 0.2855, 0.0509, 0.6847], ["O", "4e", 0.2932, 0.045, 0.1892], ["O", "4e", 0.4734, 0.7437, 0.413]]}}, "notes_on_the_results": {"notes": ["Another structure of this formula, a measured one (COD 1535907) in space group P2_1, is level with the crystal, and has nearly the same volume.", "The relaxed crystal is itself among the listed phases, one from the Materials Project, and the Materials Project or the COD lists a sample in its space group.", "No moments survive from a start with parallel spins.", "The band gap is indirect, from the zone-boundary point k = (0.5, 0, 0) to Γ. The least direct gap lies at Γ. Here k is in the reciprocal axes of the conventional cell."]}, "run_times": {"relaxation_and_ground_state": ["The learned potential PET-MAD, first guess at the structure, which DFT may not use (32 atoms): 16 s on 4 vCPUs (AMD EPYC).", "r²SCAN single point, 2 runs (32 atoms): 10 s (24 k-points, spin-polarised) and 12 s (84 k-points) on 16 vCPUs (AMD EPYC).", "r²SCAN relaxation (32 atoms, 24 k-points, 6 steps): 10 s on 16 vCPUs (AMD EPYC).", "r²SCAN single point with band energies, 2 runs (32 atoms, 24 k-points): 10 s (bands at 20 k-points) and 20 s (bands at 61 k-points) on 16 vCPUs (AMD EPYC).", "Together these used 18 vCPU-minutes."]}}